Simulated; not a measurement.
{"subject": "Diffusion of one Pd adatom on Mg(0001)", "series": ["Adatoms on Mg(0001), in which the adatom changes", "Pd adatoms on metals' close-packed faces, in which the substrate's metal changes"], "substrate": "The cell has Mg₆₄ and one adatom, in 12.71 × 12.71 Å at 60°, and is 23.2 Å high. It was cut from the hcp crystal (a = 3.177 Å in r²SCAN+rVV10, and r²SCAN+rVV10's c/a of 1.618), with close-packed rows along x, and its lowest 32 atoms are held. The clean slab was relaxed in each semilocal method, also from one random shake, which found nothing lower by over 0.02 eV. No other reconstruction was tried, whatever the real face does.", "method": {"r²SCAN+rVV10": "Plane-wave PAW in the DFT code, with a cutoff of 450 eV (the middle of a smooth one), 3 × 3 k-points centred on Γ, Gaussian smearing of 0.15 eV extrapolated to zero, and a dipole correction. Sites and saddles were run without spin, unless a test of each found a lower magnetic state. Each site and saddle is converged to 0.03 eV/Å on DFT's own forces, and each saddle's DFT curvature along its path is negative or nearly zero, unless a doubt says otherwise. Forces had an SCF tolerance of 1e-6 eV an atom, which is looser than the default. Each energy had the default, and the program's search for lower electronic states.", "PBEsol": "Converged in the same way at its own lattice constant (-0.0%), with a cutoff of 420 eV. Its points began at r²SCAN+rVV10's, and it had no search of its own for other sites or paths.", "RPBE": "Converged in the same way at its own lattice constant (+1.7%), with a cutoff of 420 eV. Its points began at r²SCAN+rVV10's, and it had no search of its own for other sites or paths.", "search": "The learned potential PET-MAD-S v1.6.0, corrected to this case's 40 r²SCAN+rVV10 points, proposed the structures. From 6 unlike places it found 3 sites and traced 4 paths between sites, and 6 exchanges with one surface atom, of which DFT followed the lowest if it came within about 0.6 eV of the hops. Every energy here is DFT's, but which sites a saddle joins, and the stability of each point in other directions, rest on that corrected potential.", "left_out": "The energies have no zero-point or thermal part, and no spin–orbit coupling. The cell is neutral, and the surface has no defects but those named."}, "known_errors": ["Against 87 measured barriers on flat faces, mostly of metals, r²SCAN+rVV10's median error is 26% (0.08 eV), more often too high than too low, which misses our mark of 20%. Between cases that share an adatom or a substrate and differ by over 0.1 eV, it has the right order in 169 of 186 pairs, with a mean error of 47% of the mean difference. The measurements have errors too, and those of different laboratories sometimes differ severalfold. On the 67 that all three have, the median errors are 25% in r²SCAN+rVV10, 26% in PBEsol and 19% in RPBE.", "Against 26 measured adsorption energies of metal atoms, nearly all on metals, r²SCAN+rVV10's median error is 26% (0.53 eV; always guessing the measured median gives 15%), and it binds too strongly in 21. That misses our mark of 10%.", "A harder search from other starts, begun on another potential, was made for 24 random cases of this sort. It changed none of 31 barriers by over 0.03 eV, and 2 more had a value in only one of the searches. Rearranged structures are only met by chance, and it met one over 0.1 eV below the usual search's lowest in 1 of those cases. In one its lowest site was 1.6 eV (20%) higher.", "In 15 random cases on flat metals, two more layers with a finer k-mesh and more vacuum changed barriers by a mean of 0.01 eV (2% of their mean size) and at most 0.03 eV, and adsorption energies by a mean of 0.04 eV (1% or less of their mean size) and at most 0.14 eV. In 1 case the larger cell gave no barrier. In one more the two cells' lowest sites were unlike structures, 2.8 eV apart.", "In 11 random cases on flat metals, a wider cell changed barriers by a mean of 0.01 eV (3% of their mean size) and at most 0.07 eV, and adsorption energies by a mean of 0.04 eV (1% of their mean size) and at most 0.11 eV. In one more the two cells' lowest sites were unlike structures, 1.1 eV apart."], "meanings": "An adsorption energy is from the clean slab and the free atom, and is negative where the atom binds. A barrier for hopping is the highest saddle on the lowest route that was found from the adatom's lowest site to a copy of it, less that site's energy. A structure counts as rearranged, and not as a site, if an atom of the slab has left its place, or if the adatom lies over 2 Å below where it would touch the slab from above (by covalent radii).", "energies_eV": {"barrier for hopping, in the easiest direction": {"r²SCAN+rVV10": 0.08, "PBEsol": 0.112, "RPBE": 0.065}, "adsorption energy": {"r²SCAN+rVV10": -4.058, "PBEsol": -4.147, "RPBE": -3.282}, "energy after an exchange, from the adatom's lowest site": {"r²SCAN+rVV10": -1.183}}, "not_found": ["r²SCAN+rVV10 has no barrier for exchange with a surface atom, as it didn't converge on a saddle at the top of the path."], "agreement_between_methods": ["The barrier for hopping spans 0.047 eV among these 3 methods, or 55% of their mean size.", "The adsorption energy spans 0.865 eV among these 3 methods, or 23% of their mean size.", "They agree on the sign of each energy that more than one of them gives."], "rates_per_second": {"about": "At 25, 100, 250 and 400 °C, for crossing one copy of that saddle from the site that its barrier counts from, by transition-state theory with no tunnelling or recrossing. Every method takes r²SCAN+rVV10's prefactors, which treat the adatom alone, on a held slab, as a quantum harmonic oscillator. The prefactors haven't been checked against measurements, and an error of 0.1 eV in a barrier changes a rate 49-fold at 25 °C and 5.6-fold at 400 °C.", "hopping, in the easiest direction": {"prefactor": "1.8e12, 1.8e12, 1.8e12, 1.8e12 (from vibrations of 1.5, 3.4 and 3.8 THz at the site, and 2.7 and 3.9 THz across the saddle)", "note": "The barrier is under 3 kT from 25 °C in RPBE, and from 100 °C in r²SCAN+rVV10, and from 250 °C in PBEsol. The motion is then no longer by separate hops, and the rate is only a scale.", "r²SCAN+rVV10": "8.1e10, 1.5e11, 3.1e11, 4.6e11", "PBEsol": "2.3e10, 5.6e10, 1.5e11, 2.6e11", "RPBE": "1.5e11, 2.4e11, 4.3e11, 5.9e11", "fastest_over_slowest": "6.2, 4.3, 2.8, 2.2"}}, "routes_in_r²SCAN+rVV10": {"barrier for hopping, in the easiest direction": "Routes of this height span the whole plane. On the corrected potential one of them has 4 moves, of 0.8, 0.8, 1.0 and 1.0 Å, and advances by (3.2, 0.0) Å."}, "sites_and_saddles_in_r²SCAN+rVV10": {"lowest site": {"place": "a bridge", "nearest_neighbours_A": "2 Mg at 2.46, 1 Mg at 2.76, 1 Mg at 2.85", "height_over_the_clean_slab's_outermost_atom_A": 1.48, "most_displaced_atom_of_the_slab": "Mg, by 0.35 Å", "adatom's_Hirshfeld_moment_muB": 0.0, "change_in_the_work_function_eV": 0.03, "atoms_around_the_adatom_A": "Pd 0.00 0.00 0.00; Mg 0.96 -1.52 -1.68; Mg -0.83 1.59 -1.68; Mg -2.13 -1.23 -1.25; Mg 2.21 1.28 -1.26; Mg -0.70 -0.40 -4.16"}, "saddle of the hop": {"energy_over_the_lowest_site_eV": 0.08, "place": "an fcc hollow (above no atom of the second layer)", "nearest_neighbours_A": "2 Mg at 2.49, 1 Mg at 2.53", "height_over_the_clean_slab's_outermost_atom_A": 1.59, "most_displaced_atom_of_the_slab": "Mg, by 0.11 Å", "adatom's_Hirshfeld_moment_muB": 0.0, "change_in_the_work_function_eV": 0.03, "adatom's_rough_share_of_the_motion_along_the_path": 0.56, "atoms_around_the_adatom_A": "Pd 0.00 0.00 0.00; Mg 0.13 -1.83 -1.68; Mg -1.52 1.04 -1.67; Mg 1.70 1.00 -1.58; Mg -3.03 -1.74 -1.52; Mg 3.30 -1.76 -1.56; Mg 0.12 3.76 -1.56"}, "end of the exchange": {"energy_over_the_lowest_site_eV": -1.183, "nearest_neighbours_A": "1 Mg at 2.47, 2 Mg at 2.64, 2 Mg at 2.71, 1 Mg at 2.89", "height_over_the_clean_slab's_outermost_atom_A": -0.68, "most_displaced_atom_of_the_slab": "Mg, by 1.61 Å, with its neighbours 1 Pd at 2.47 Å", "place": "in the place of the atom that it pushed out", "adatom's_Hirshfeld_moment_muB": 0.0, "change_in_the_work_function_eV": -0.21, "atoms_around_the_adatom_A": "Pd 0.00 0.00 0.00; Mg -1.01 0.58 2.18; Mg 1.15 1.21 -2.05; Mg -0.47 -1.61 -2.05; Mg 1.07 -2.40 0.68; Mg 2.61 0.27 0.68; Mg -1.96 1.13 -1.79; Mg 0.91 2.82 0.61; Mg -1.99 -2.20 0.61; Mg 2.67 -1.54 -1.95; Mg -3.76 0.33 0.72; Mg -2.17 3.10 0.72"}}, "clean_surface": {"work_function_eV": {"r²SCAN+rVV10": 3.96, "PBEsol": 3.86, "RPBE": 3.73}}, "free_atom": {"moment_muB": {"r²SCAN+rVV10": 0.0, "PBEsol": 0.0, "RPBE": 0.0}}, "run_times": ["r²SCAN+rVV10 relaxation of a bulk metal in the DFT code (2 atoms): 15 s on 8 vCPUs (AMD EPYC).", "r²SCAN+rVV10 relaxation of a clean slab (64 atoms): 142 s on 16 vCPUs (AMD EPYC).", "search for sites and paths on the learned potential PET-MAD-S v1.6.0 (65 atoms): 211 s on 8 vCPUs (Intel Xeon).", "r²SCAN+rVV10 single points that steer the search in the DFT code, 8 runs (65 atoms): 10 to 19 s each on one H100.", "search for sites and paths on the learned potential PET-MAD-S v1.6.0, corrected to the DFT points so far, 7 runs (65 atoms): 205 to 343 s each on 8 vCPUs (AMD EPYC, Intel Xeon).", "r²SCAN+rVV10 points that settle a minimum, and its search for lower states, in the DFT code, 4 runs (65 atoms): 31 to 38 s each on one H100.", "r²SCAN+rVV10 points that settle a saddle, and its search for lower states, in the DFT code, 6 runs (65 atoms): 28 to 57 s each on one H100.", "r²SCAN+rVV10 single point of a clean slab, with the search for lower states, in the DFT code (64 atoms): 157 s on 16 vCPUs (AMD EPYC).", "r²SCAN+rVV10 states of a free atom in the DFT code (1 atoms): 108 s on 8 vCPUs (AMD EPYC).", "r²SCAN+rVV10 single points for the adatom's vibrations in the DFT code, 2 runs (65 atoms): 18 to 21 s each on one H100.", "PBEsol relaxation of a bulk metal in the DFT code (2 atoms): 7 s on 8 vCPUs (AMD EPYC).", "PBEsol relaxation of a clean slab, 2 runs (64 atoms): 26 to 138 s each on 16 vCPUs (AMD EPYC, Intel Xeon).", "PBEsol single point of a clean slab, with the search for lower states, in the DFT code (64 atoms): 162 s on 16 vCPUs (Intel Xeon).", "PBEsol states of a free atom in the DFT code (1 atoms): 14 s on 8 vCPUs (AMD EPYC).", "PBEsol points that settle a minimum, and its search for lower states, in the DFT code, 2 runs (65 atoms): 27 to 30 s each on one H100.", "PBEsol points that settle a saddle, and its search for lower states, in the DFT code, 2 runs (65 atoms): 28 to 52 s each on one H100.", "RPBE relaxation of a bulk metal in the DFT code (2 atoms): 7 s on 8 vCPUs (AMD EPYC).", "RPBE relaxation of a clean slab, 2 runs (64 atoms): 17 to 274 s each on 16 vCPUs (AMD EPYC, Intel Xeon).", "RPBE single point of a clean slab, with the search for lower states, in the DFT code (64 atoms): 136 s on 16 vCPUs (AMD EPYC).", "RPBE states of a free atom in the DFT code (1 atoms): 18 s on 8 vCPUs (AMD EPYC).", "RPBE points that settle a minimum, and its search for lower states, in the DFT code, 2 runs (65 atoms): 21 to 27 s each on one H100.", "RPBE points that settle a saddle, and its search for lower states, in the DFT code, 2 runs (65 atoms): 24 to 32 s each on one H100."]}